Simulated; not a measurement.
{"formula": "TaV2Ir", "space_group": "P4_2/mmc", "property": "plasma frequency and Fermi velocity", "method": {"name": "r²SCAN", "program": "The DFT code and BoltzTraP2 26.3.1", "known_error": "In our tests on 28 metals, its plasma frequencies missed the measured ones by 13% in the median and were mostly too high, most of all in the magnets Fe and FeSn, at 1.7 and 2.6 times the measured."}, "notes": ["BoltzTraP2 interpolated the bands from 180 irreducible k-points. The sums over the Fermi surface are at 300 K, without spin–orbit coupling. The plasma frequency is Drude's, unscreened. All electrons are taken to have one mean free path λ, which isn't calculated. Correlations that make electrons heavier are left out."], "values": {"plasma_frequency_eV": 3.68, "rms_fermi_velocity_1e5_m_per_s": 3.93, "resistivity_times_mean_free_path_1e-16_ohm_m2": 14.9, "lowest_plasma_frequency_eV": 3.66, "highest_plasma_frequency_eV": 3.71, "resistivity_times_mean_free_path_along_best_axis_1e-16_ohm_m2": 14.5, "resistivity_times_mean_free_path_along_worst_axis_1e-16_ohm_m2": 15.2}, "structure": {"cell": {"a": 4.854, "c": 5.018}, "sites": [["Ta", "2e", 0, 0, 0.25], ["V", "4k", 0.2517, 0.5, 0.5], ["Ir", "2c", 0, 0.5, 0]], "relaxed_in": "r²SCAN", "starting_structure": "a calculated one from the Open Quantum Materials Database"}, "ground_state": {"method": "r²SCAN", "program": "dft", "energy_above_hull_meV_per_atom": 83, "magnetic_order": "none"}, "notes_on_the_results": {"notes": ["The plasma frequency is 3.66 eV in the ab plane and 3.71 along c, with a root mean square of 3.68. On their own k-mesh, these sums have 0.49 states per eV and atom at the Fermi level.", "The resistivity times λ is 15.2 × 10⁻¹⁶ Ω m² in the ab plane and 14.5 along c, with a harmonic mean of 14.9."]}, "run_times": {"this_property": ["r²SCAN single point with band energies, 2 runs (8 atoms, 360 k-points): 17 s (bands at 70 k-points) and 21 s (bands at 180 k-points) on 4 vCPUs (Intel Xeon).", "r²SCAN single point with band energies (8 atoms, 360 k-points, bands at 320 k-points): 12 s on 16 vCPUs (Intel Xeon).", "BoltzTraP2, band interpolation and Boltzmann transport, 2 runs (8 atoms): 4 s (6 bands, 70 irreducible k-points) and 5 s (7 bands, 180 irreducible k-points) on 4 vCPUs (AMD EPYC).", "Together these used 6.3 vCPU-minutes."]}}